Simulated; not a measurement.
{"formula": "PtAlO2", "space_group": "R-3m", "property": "plasma frequency and Fermi velocity", "method": {"name": "r²SCAN", "program": "The DFT code and BoltzTraP2 26.3.1", "known_error": "In our tests on 28 metals, its plasma frequencies missed the measured ones by 13% in the median and were mostly too high, most of all in the magnets Fe and FeSn, at 1.7 and 2.6 times the measured."}, "notes": ["BoltzTraP2 interpolated the bands from 9614 irreducible k-points. The sums over the Fermi surface are at 300 K, without spin–orbit coupling. The plasma frequency is Drude's, unscreened. All electrons are taken to have one mean free path λ, which isn't calculated. Correlations that make electrons heavier are left out."], "values": {"plasma_frequency_eV": 4.87, "rms_fermi_velocity_1e5_m_per_s": 8.45, "resistivity_times_mean_free_path_1e-16_ohm_m2": 19.7, "lowest_plasma_frequency_eV": 0.5, "highest_plasma_frequency_eV": 5.95, "resistivity_times_mean_free_path_along_best_axis_1e-16_ohm_m2": 13.2, "resistivity_times_mean_free_path_along_worst_axis_1e-16_ohm_m2": null}, "structure": {"cell": {"a": 2.825, "c": 18.002}, "sites": [["Pt", "3a", 0, 0, 0], ["Al", "3b", 0, 0, 0.5], ["O", "6c", 0, 0, 0.1134]], "relaxed_in": "r²SCAN", "starting_structure": "a calculated one from the Alexandria database"}, "ground_state": {"method": "r²SCAN", "program": "dft", "energy_above_hull_meV_per_atom": 0, "magnetic_order": "none"}, "notes_on_the_results": {"notes": ["The plasma frequency is 5.95 eV in the ab plane and 0.50 along c, with a root mean square of 4.87. On their own k-mesh, these sums have 0.13 states per eV and atom at the Fermi level.", "The resistivity times λ is 13.2 × 10⁻¹⁶ Ω m² in the ab plane and 2100 along c, with a harmonic mean of 19.7. A product of over 999 isn't given as a value, since it is only rough, and the k-mesh's noise can make it far too low."]}, "run_times": {"this_property": ["r²SCAN single point with band energies, 6 runs (4 atoms, 1,323 k-points): from 7 s to 15 s (both of those: bands at 320 k-points) on 4 vCPUs (AMD EPYC), summing to 60 s.", "r²SCAN single point with band energies, 6 runs (4 atoms, 1,323 k-points): from 7 s (bands at 1,513 k-points) to 14 s (bands at 3,205 k-points) on 16 vCPUs (AMD EPYC), summing to 66 s.", "BoltzTraP2, band interpolation and Boltzmann transport, 3 runs (4 atoms, 2 bands): from 6 s (564 irreducible k-points) to 16 s (1,513 irreducible k-points) on 4 vCPUs (AMD EPYC), summing to 29 s.", "BoltzTraP2, band interpolation and Boltzmann transport, 2 runs (4 atoms, 2 bands): 2.2 min (4,070 irreducible k-points) and 5.9 min (9,614 irreducible k-points) on 32 vCPUs.", "Together these used 4.7 vCPU-hours."]}}